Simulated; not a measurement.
{"material": "amorphous Si₇₉H₂₁ at 2.191 g/cm³", "family": "covalent amorphous films", "design": {"base": "Si", "second": "H", "second_percent": 21, "third": null, "third_percent": 0, "fourth": null, "fourth_percent": 0, "packing": 98}, "nominal_atomic_percent": {"H": 21.0, "Si": 79.0}, "method": "One cell of this glass, which learned potentials quenched from the melt and DFT then relaxed. One cell's values scatter about the glass's. Springs hindered gas molecules from forming while it was hot, and where there is Si they also hinder any O from bonding to C or H. The density is an input. So fast a quench leaves far more dangling bonds than a real film has, and the composition may really crystallise or unmix. VASP then calculated the cells in r²SCAN+rVV10 at one k-point, without spin. A cell counts as relaxed if no force is over 0.15 eV/Å. A learned potential proposes how the ions follow a strain or a field, and directions in which it slides are pinned. That can leave one cell's modulus a fifth too high. The moduli are Voigt's averages, an upper bound. Neighbours are counted within 0.4 Å of the sum of their covalent radii but not across four-membered rings, and their means are over the atoms other than hydrogen. The mean bond length averages each kind of bond's median, and leaves out bonds to hydrogen. The formation energy is from the elements' crystals and molecules, whose runs had their own cutoff and k-meshes, with no correction. The electrons' responses are plain r²SCAN's. The spectrum is of independent electrons on a finer mesh, with the empty bands raised by HSE06's shift. The index is at 633 nm, from ε∞ in a finite field, with that spectrum's dispersion. A defect's absorption can pull a cell's index below √ε∞.", "check_against_measurements": {"summary": "Against measurements on deposited films, at their measured densities, this method's mean error, and its root-mean-square error in a change, were: Young's modulus 15% high and 31% (9 cases, and 4 with no value); index 31% high and 76% (10 cases, and 7 with no value); dielectric constant κ 4% low and 23% (13 cases, and 1 with no value). Over amorphous materials of all sorts, they were 1% high and 2% for 50 bond lengths, and 1% high and 13% for 53 coordination numbers. The index did no better than predicting no change. No formation energy or thermal conductivity was compared.", "properties": {"Young's modulus": {"bar": "missed, with an error in a change of 31%, against a bar of 22% and 143% for predicting no change", "least_change_taken_as_resolved": "37%"}, "dielectric constant κ": {"bar": "missed, with an error in a change of 23%, against a bar of 15% and 40% for predicting no change", "least_change_taken_as_resolved": "27%"}, "mean bond length": {"bar": "missed, with an error in a change of 2.7% among films, against a bar of 2% and 22% for predicting no change", "least_change_taken_as_resolved": "4%"}, "mean coordination number": {"bar": "missed, with an error in a change of 13% (15% among films), against a bar of 10% and 69% for predicting no change", "least_change_taken_as_resolved": "17%"}}, "failed": {"refractive index": "an error in a change of 76%, against a bar of 3.5% and 18% for predicting no change"}}, "atoms_in_the_cell": {"H": 24, "Si": 90}, "density_g_per_cm3": 2.191, "youngs_modulus_gpa": 99.744, "mean_coordination": 3.978, "mean_bond_length_angstrom": 2.344, "formation_energy_ev_per_atom": 0.22, "pressure_gpa": 1.557, "static_dielectric_constant": 12.693, "refractive_index": 4.052, "bulk_modulus_gpa": 62.852, "shear_modulus_gpa": 40.366, "electronic_dielectric_constant": 11.749, "hse06_gap_between_levels_at_gamma_ev": 1.357, "failures": [], "structure_from_the_learned_potential": {"cubic_cell_side_angstrom": 12.459, "positions_angstrom": {"H": [[9.152, 5.206, 7.191], [3.417, 9.405, 3.927], [1.746, 10.656, 5.558], [2.489, 3.575, 3.291], [3.978, 5.449, 5.345], [3.875, 5.19, 7.842], [4.598, 2.115, 5.341], [8.379, 8.472, 5.057], [5.879, 5.373, 7.071], [1.281, 8.432, 4.392], [12.41, 11.628, 8.109], [2.486, 11.087, 9.41], [2.593, 7.408, 8.094], [1.371, 4.101, 6.249], [1.851, 0.196, 7.279], [0.432, 7.216, 6.744], [4.921, 11.106, 5.093], [4.609, 2.291, 7.211], [1.376, 5.254, 4.189], [3.677, 7.745, 5.423], [0.829, 9.365, 7.786], [3.079, 6.46, 3.675], [2.568, 1.902, 5.503], [3.325, 10.929, 7.193]], "Si": [[4.659, 1.781, 1.974], [8.719, 9.985, 10.619], [6.431, 8.729, 3.645], [4.736, 8.192, 6.366], [0.233, 5.453, 1.18], [9.002, 4.083, 6.223], [3.808, 8.184, 8.459], [9.564, 9.369, 4.874], [9.932, 9.092, 1.386], [8.87, 11.128, 3.568], [3.814, 5.202, 0.881], [0.626, 1.784, 1.052], [10.905, 6.132, 4.521], [4.323, 1.323, 12.1], [0.69, 11.647, 5.193], [1.719, 5.314, 10.039], [5.998, 4.812, 0.189], [10.869, 2.689, 6.058], [6.601, 1.982, 3.243], [8.388, 0.799, 4.189], [0.499, 3.218, 7.074], [11.119, 2.554, 0.014], [1.391, 12.08, 1.463], [10.911, 6.111, 8.774], [6.671, 11.489, 0.839], [1.784, 1.453, 8.058], [5.333, 8.239, 11.918], [5.61, 11.362, 9.262], [5.869, 10.055, 5.574], [7.677, 1.749, 10.353], [9.902, 8.277, 11.689], [8.744, 5.722, 9.543], [3.19, 0.23, 2.781], [0.521, 8.788, 3.16], [11.657, 7.73, 10.285], [1.805, 10.68, 12.126], [1.894, 4.53, 12.196], [11.46, 2.445, 10.206], [5.797, 2.982, 5.209], [8.588, 9.515, 8.329], [7.947, 0.629, 6.497], [11.569, 11.438, 6.897], [3.674, 4.453, 9.124], [6.294, 10.328, 11.284], [5.003, 4.959, 4.383], [12.308, 4.295, 9.042], [10.014, 0.491, 0.395], [4.543, 11.05, 1.809], [3.27, 6.967, 2.282], [5.603, 4.929, 10.296], [5.407, 1.132, 9.975], [6.924, 6.873, 0.783], [6.457, 6.668, 6.608], [3.573, 10.493, 8.591], [7.378, 3.809, 9.265], [10.375, 2.161, 3.777], [1.529, 7.627, 10.382], [10.12, 0.773, 7.176], [3.836, 3.828, 2.695], [8.848, 6.216, 11.891], [6.813, 6.492, 4.294], [0.237, 2.392, 3.279], [10.538, 11.299, 2.008], [4.296, 8.981, 2.801], [3.997, 11.462, 12.056], [10.801, 8.119, 3.338], [7.061, 11.051, 7.361], [3.914, 2.236, 8.515], [7.781, 1.125, 0.229], [10.511, 9.337, 6.966], [2.17, 2.212, 11.836], [7.491, 7.448, 8.547], [5.504, 7.254, 9.825], [1.262, 7.563, 1.349], [0.198, 11.269, 10.552], [0.88, 1.08, 10.154], [10.474, 4.783, 0.633], [7.237, 2.82, 7.045], [1.814, 1.093, 4.514], [2.672, 8.502, 12.187], [8.783, 5.258, 4.239], [9.767, 1.03, 9.453], [7.387, 3.145, 1.388], [0.126, 11.032, 3.031], [9.341, 3.917, 2.463], [7.777, 9.771, 2.036], [0.165, 4.789, 3.467], [0.446, 9.366, 9.217], [11.4, 7.122, 6.7], [10.319, 11.715, 10.873]]}}, "structure_relaxed_by_dft": {"cubic_cell_side_angstrom": 12.459, "positions_angstrom": {"H": [[9.159, 5.216, 7.194], [3.377, 9.4, 3.916], [1.823, 10.642, 5.583], [2.487, 3.582, 3.372], [3.981, 5.475, 5.371], [3.842, 5.13, 7.769], [4.624, 2.073, 5.36], [8.365, 8.485, 5.065], [5.898, 5.38, 7.084], [1.316, 8.371, 4.389], [12.451, 11.641, 8.052], [2.549, 11.049, 9.535], [2.652, 7.36, 8.062], [1.372, 4.119, 6.232], [1.833, 0.177, 7.254], [0.454, 7.183, 6.72], [4.92, 11.146, 5.107], [4.674, 2.232, 7.242], [1.354, 5.32, 4.154], [3.686, 7.764, 5.436], [0.878, 9.449, 7.714], [3.108, 6.486, 3.668], [2.621, 1.893, 5.449], [3.331, 10.973, 7.276]], "Si": [[4.63, 1.816, 2.014], [8.782, 9.933, 10.616], [6.441, 8.744, 3.659], [4.747, 8.205, 6.382], [0.185, 5.474, 1.142], [8.994, 4.079, 6.239], [3.828, 8.173, 8.47], [9.573, 9.365, 4.89], [9.918, 9.087, 1.399], [8.943, 11.154, 3.602], [3.781, 5.19, 0.868], [0.621, 1.84, 1.039], [10.873, 6.126, 4.503], [4.308, 1.492, 12.106], [0.76, 11.619, 5.189], [1.709, 5.322, 9.99], [5.97, 4.818, 0.179], [10.866, 2.694, 6.066], [6.602, 1.999, 3.233], [8.369, 0.802, 4.212], [0.509, 3.217, 7.052], [11.105, 2.575, 0.012], [1.307, 12.1, 1.374], [10.891, 6.106, 8.765], [6.687, 11.485, 0.805], [1.785, 1.439, 8.029], [5.388, 8.223, 11.912], [5.633, 11.311, 9.333], [5.86, 10.073, 5.576], [7.668, 1.752, 10.344], [9.915, 8.224, 11.714], [8.732, 5.717, 9.556], [3.195, 0.19, 2.748], [0.551, 8.732, 3.159], [11.647, 7.744, 10.274], [1.674, 10.551, 12.07], [1.849, 4.592, 12.164], [11.437, 2.441, 10.198], [5.802, 2.978, 5.208], [8.617, 9.503, 8.316], [7.937, 0.625, 6.532], [11.589, 11.424, 6.852], [3.661, 4.433, 9.081], [6.492, 10.253, 11.279], [4.996, 4.957, 4.411], [12.291, 4.288, 9.022], [10.038, 0.491, 0.406], [4.602, 11.017, 1.834], [3.266, 6.961, 2.26], [5.578, 4.923, 10.282], [5.398, 1.089, 9.995], [6.913, 6.838, 0.852], [6.465, 6.674, 6.59], [3.592, 10.465, 8.651], [7.361, 3.815, 9.262], [10.355, 2.176, 3.786], [1.522, 7.632, 10.324], [10.131, 0.749, 7.149], [3.804, 3.859, 2.724], [8.803, 6.202, 11.896], [6.807, 6.492, 4.278], [0.232, 2.399, 3.273], [10.603, 11.288, 2.016], [4.289, 8.96, 2.814], [3.451, 11.85, 0.044], [10.802, 8.13, 3.342], [7.057, 11.039, 7.392], [3.921, 2.199, 8.515], [7.796, 1.117, 0.225], [10.541, 9.319, 6.974], [2.132, 2.301, 11.814], [7.507, 7.446, 8.523], [5.524, 7.243, 9.811], [1.263, 7.554, 1.309], [0.152, 11.268, 10.461], [0.879, 1.089, 10.139], [10.426, 4.802, 0.622], [7.231, 2.811, 7.054], [1.818, 1.093, 4.486], [2.733, 8.442, 12.144], [8.75, 5.233, 4.238], [9.752, 1.006, 9.432], [7.371, 3.152, 1.36], [0.21, 10.975, 3.03], [9.325, 3.913, 2.456], [7.799, 9.828, 2.085], [0.147, 4.813, 3.438], [0.483, 9.342, 9.147], [11.414, 7.102, 6.685], [10.314, 11.714, 10.879]]}}, "run_times": ["melt and quenches on learned NEPs in LAMMPS, and an anneal on PET-MAD-S 1.6, 6 runs (114 to 115 atoms): 4,918 to 7,223 s each on 4 vCPUs (AMD EPYC).", "r²SCAN+rVV10 relaxation in VASP, 6 runs (114 to 115 atoms): 326 to 775 s each on 16 vCPUs (AMD EPYC, Intel Xeon).", "r²SCAN response to a field in VASP, 4 runs (114 to 115 atoms): 710 to 2,868 s each on 16 vCPUs (AMD EPYC, Intel Xeon).", "r²SCAN+rVV10 force constants in VASP, 4 runs (114 to 115 atoms): 293 to 716 s each on 16 vCPUs (AMD EPYC, Intel Xeon).", "r²SCAN+rVV10 elastic constants in VASP, 6 runs (114 to 115 atoms): 420 to 808 s each on 16 vCPUs (AMD EPYC, Intel Xeon).", "HSE06 levels in VASP, 4 runs (114 to 115 atoms): 59 to 108 s each on 16 vCPUs (AMD EPYC, Intel Xeon).", "r²SCAN optical spectrum in VASP, 4 runs (114 to 115 atoms): 306 to 372 s each on 16 vCPUs (AMD EPYC)."]}